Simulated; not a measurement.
{"formula": "ZnRh5S8", "space_group": "F-43m", "property": "Bader charges", "method": {"name": "r²SCAN, with Bader's analysis of the density", "program": "our DFT code", "known_error": "In our tests on over 100 crystals, our DFT code's and VASP's mean charges of an element differed by 0.01 e in the median, and by about 0.3 e at most, in perchlorates, where our DFT code's match a calculation with all the electrons."}, "notes": ["Sites are numbered by element in the order of the structure's list, and are given only where an element's atoms differ by 0.05 e or more.", "A Bader charge is not an oxidation state: in a salt it's usually smaller, and in an alloy it also counts how the atoms share the space.", "Our own script averages the atoms' charges, and gives any maximum of the density on a bond between two like atoms of a non-metal or metalloid to those atoms.", "The remaining notes are on the crystal's structure and ground state.", "r²SCAN can choose the wrong magnetic order, or give one to a crystal that really has none."], "caution": "The crystal's structure or ground state is in some doubt; see the notes after the results.", "values": {"mean_charges_e": {"Zn": 0.93, "Rh": 0.6, "S": -0.49}, "charges_of_unlike_sites_e": {"Rh1": 0.5, "Rh2": 0.63, "S1": -0.44, "S2": -0.55}, "mean_basin_volumes_Å3": {"Zn": 13.8, "Rh": 15.0, "S": 19.4}}, "structure": {"cell": {"a": 9.922}, "sites": [["Zn", "4a", 0, 0, 0], ["Rh", "4c", 0.25, 0.25, 0.25], ["Rh", "16e", 0.6245, 0.6245, 0.6245], ["S", "16e", 0.3863, 0.3863, 0.3863], ["S", "16e", 0.8634, 0.8634, 0.8634]], "relaxed_in": "r²SCAN", "starting_structure": "a calculated one from the Alexandria database"}, "ground_state": {"method": "r²SCAN", "program": "our DFT code", "energy_above_hull_meV_per_atom": 62, "magnetic_order": "ferromagnetic"}, "notes_on_the_results": {"notes": ["The remaining notes are on the crystal's structure and ground state.", "Calculated moments can open a gap as narrow as this crystal's in one that is really a metal, as r²SCAN's do in TaSe₂, though a real gap may also be wider.", "The ground state leaves out spin–orbit coupling, which is strong on Rh, and can change or remove the moments, and with them the order and any gap."]}, "run_times": {"this_property": ["Our DFT code, r²SCAN single point with Bader charges (14 atoms, 256 k-points, spin-polarised): 45 s on 4 vCPUs (AMD EPYC)."]}}